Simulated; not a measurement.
{"formula": "Bi(TeO3)I", "space_group": "P2_1/c", "property": "surface energy and band edges", "of": {"face": "(2 1 0)", "termination": "TeO (out of BiTeO2), with half a plane of O at 0.29 Å, Te at 0.54 Å, half a plane of I at 0.82 Å, O at 0.96 Å, half a plane of O at 1.14 Å, half a plane of I at 1.47 Å, half a plane of O at 1.91 Å, BiO (out of BiTeO2) at 2.24 Å and Bi at 2.74 Å beneath it as cut"}, "method": {"name": "r²SCAN+rVV10 on a slab, with HSE06 for the band edges that are marked so", "program": "dft", "known_error": "In our tests on ten faces, ionisation energies were on average 0.4 eV off in HSE06 and 0.8 in r²SCAN, and up to 1.1 and 1.7 too low (MgO), and seven faces' affinities 0.3 and 0.4 eV off on average, and up to 0.9 and 1.2; the surface energy is untested."}, "notes": ["Layers, chains or molecules can stay where the learned potential left them, with forces under the limit, so the outer atoms' moves are unsure.", "The cut isn't flat, but goes round some atoms.", "The cut breaks 4.5 Bi–O (2.28 to 2.65 Å) bonds per nm², for the two new faces together.", "The slab is bare and stoichiometric. A learned potential (PET-OMat) chose its cut and starting positions, from which r²SCAN+rVV10 relaxed it, with its middle held. A reconstruction may have been missed.", "The remaining notes are on the crystal's structure and ground state.", "Without spin–orbit coupling, a wide gap in r²SCAN+rVV10 of an oxide of Bi is typically within about 10% of the measured edge of absorption.", "With spin–orbit coupling a gap in r²SCAN+rVV10 is usually too narrow, so it needn't be nearer the real one than the gap without."], "caution": "The crystal's structure or ground state is in some doubt; see the notes after the results.", "values": {"surface_energy_J_per_m2": 0.35, "ionisation_energy_eV": 6.05, "electron_affinity_eV": 3.35, "ionisation_energy_hse06_eV": 6.38, "electron_affinity_hse06_eV": 3.08, "gap_at_face_eV": 2.71, "tensile_surface_stress_averaged_over_directions_N_per_m": 0.0, "outer_atoms_move_out_from_slab_middle_A": {"Te": -0.22, "O": -0.68}}, "structure": {"cell": {"a": 9.074, "b": 7.078, "c": 8.014, "beta": 104.23}, "sites": [["Bi", "4e", 0.0951, 0.1265, 0.328], ["Te", "4e", 0.2371, 0.6784, 0.507], ["I", "4e", 0.3705, 0.1636, 0.6474], ["O", "4e", 0.0696, 0.6473, 0.9721], ["O", "4e", 0.1084, 0.0029, 0.8748], ["O", "4e", 0.2093, 0.6202, 0.7273]], "relaxed_in": "r²SCAN+rVV10", "starting_structure": "a calculated one from the Materials Project", "slab": {"atoms": 120, "thickness_A": 18.7, "surface_cell": {"a": 8.01, "b": 16.82, "gamma": 97.6}}}, "ground_state": {"method": "r²SCAN+rVV10", "program": "dft", "energy_above_hull_meV_per_atom": 0, "magnetic_order": "none"}, "notes_on_the_results": {"notes": ["The values leave out spin–orbit coupling, which takes the crystal's gap from 2.71 to 2.30 eV, and can move both band edges.", "Another cut of this face gives 0.42 J/m².", "The remaining notes are on the crystal's structure and ground state.", "Learned potentials relaxed some other structures of this formula and put them higher, and DFT didn't calculate them, so one may still be lower.", "The ground state's band edges weren't searched for again with spin–orbit coupling, so its gap with that may be too wide."]}, "run_times": {"this_property": ["The learned potential PET-OMat, first guess at the structure, which DFT may not use (24 atoms): 13 s on 4 vCPUs (Intel Xeon).", "The learned potential PET-OMat, screening and relaxations of candidate slabs, 3 runs (at most 128 atoms): from 1.9 min (1 face) to 8.6 min (15 faces) on 16 vCPUs, summing to 13 min.", "r²SCAN+rVV10 relaxation in a fixed cell, 8 runs (cell with vacuum): from 29 s (48 atoms, 6 k-points, 7 steps) to 1.7 min (120 atoms, 2 k-points, 6 steps) on 16 vCPUs (AMD EPYC), summing to 8.9 min.", "r²SCAN+rVV10 single point, 14 runs: from 9 s (24 atoms, 30 k-points) to 90 s (120 atoms, 6 k-points, cell with vacuum) on 16 vCPUs (AMD EPYC), summing to 7.8 min.", "r²SCAN+rVV10 single point (24 atoms, 3×3×3 k-mesh): 24 s on 4 vCPUs (Intel Xeon).", "r²SCAN+rVV10 single point with band energies, 4 runs (cell with vacuum): from 70 s (72 atoms, 9 k-points, bands at 16 k-points) to 4.5 min (120 atoms, 6 k-points, bands at 17 k-points) on 16 vCPUs (AMD EPYC), summing to 11 min.", "r²SCAN+rVV10 single point with band energies, 2 runs (24 atoms, bands at 1 k-point): 16 s (18 k-points) and 20 s (24 k-points) on 4 vCPUs (AMD EPYC).", "HSE06 single point with band energies (24 atoms, 24 k-points, bands at 3 k-points): 30 s on 32 vCPUs (AMD EPYC).", "HSE06 single point, 4 runs (cell with vacuum): from 81 s (48 atoms, 4 k-points) to 2.1 min (72 atoms, 2 k-points) on 16 vCPUs (AMD EPYC), summing to 7.4 min.", "Together these used 13 vCPU-hours.", "These runs were for 4 cuts of its faces together."]}}